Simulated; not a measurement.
{"formula": "SrCo(SeO4)2", "space_group": "R-3", "property": "surface energy and band edges", "of": {"face": "(0 1 -1 8)", "termination": "O, with O at 0.10 Å and O at 0.83 Å beneath it as cut"}, "method": {"name": "r²SCAN+U (U = 2.3 eV on Co) on a slab", "program": "dft"}, "notes": ["The cut isn't flat, but goes round some atoms.", "The cut breaks 11.9 Sr–O (2.88 to 2.90 Å) and 6.0 Co–O (2.10 Å) bonds per nm², for the two new faces together.", "The slab is bare and stoichiometric. A learned potential (PET-OMat) chose its cut and starting positions, from which r²SCAN+U relaxed it, with its middle held.", "The remaining notes are on the crystal's structure and ground state.", "In our tests on oxides, the gap in r²SCAN with a U missed measured ones by 0.5 eV on average, and was about as often too wide as too narrow.", "r²SCAN+U can choose the wrong magnetic order, or give one to a crystal that really has none."], "caution": "Some of these results are doubtful; see the notes after them.", "structure": {"cell": {"a": 4.963, "c": 21.615}, "sites": [["Sr", "3a", 0, 0, 0], ["Co", "3b", 0, 0, 0.5], ["Se", "6c", 0, 0, 0.2451], ["O", "6c", 0, 0, 0.3214], ["O", "18f", -0.0013, 0.3191, 0.224]], "relaxed_in": "r²SCAN+U (U = 2.3 eV on Co)", "starting_structure": "a calculated one from the Alexandria database", "slab": {"atoms": 96, "thickness_A": 18.3, "surface_cell": {"a": 4.96, "b": 13.54, "gamma": 90.0}}}, "values": {"surface_energy_J_per_m2": null, "ionisation_energy_eV": null, "electron_affinity_eV": null}, "ground_state": {"method": "r²SCAN+U", "program": "dft", "energy_above_hull_meV_per_atom": 51, "magnetic_order": "ferromagnetic", "kind_of_order_is_decided_in_this_method": false}, "notes_on_the_results": {"notes": ["More than 3.5 Å below the face, neighbouring atoms move 0.6 Å against each other as the slab relaxes, so it may no longer be a piece of this crystal. So its figures are unreliable, and none is given as a value.", "In the slab's middle, the orbitals that have a U started from the crystal's own filling. Near its faces they went on from a thinner slab's, which had started from that too. The free atoms were slightly shaken. Some or all of the outer Co ions ended in another filling than the crystal's. The outer ions' other fillings weren't searched, and one may lie lower.", "The remaining notes are on the crystal's structure and ground state.", "The magnetic order is undecided, since the lowest states are too close to rank with confidence."], "on_the_method": {"known_error": "None applies, since it gives no value."}}, "run_times": {"this_property": ["The learned potential PET-OMat, first guess at the structure, which DFT may not use (12 atoms): 10 s on 4 vCPUs (Intel Xeon).", "The learned potential PET-OMat, screening and relaxations of candidate slabs, 3 runs (at most 96 atoms): from 1.7 min (1 face) to 9.4 min (15 faces) on 16 vCPUs (AMD EPYC), summing to 15 min.", "r²SCAN+U relaxation in a fixed cell, 9 runs (spin-polarised): from 32 s (12 atoms, 102 k-points, 5 steps) to 24 min (144 atoms, 4 k-points, cell with vacuum, 10 steps) on 16 vCPUs, summing to 52 min.", "r²SCAN+U single point (12 atoms, 120 k-points, spin-polarised): 40 s on 4 vCPUs (Intel Xeon).", "r²SCAN+U single point, 9 runs (spin-polarised): from 18 s (12 atoms, 102 k-points) to 9.8 min (144 atoms, 6 k-points, cell with vacuum) on 16 vCPUs (Intel Xeon), summing to 26 min.", "r²SCAN+U single point with band energies, 3 runs (spin-polarised, cell with vacuum): from 4.7 min (72 atoms, 15 k-points, bands at 22 k-points) to 29 min (144 atoms, 6 k-points, bands at 17 k-points) on 16 vCPUs (Intel Xeon), summing to 46 min.", "r²SCAN+U single point with band energies, 2 runs (12 atoms, bands at 1 k-point, spin-polarised): 13 s (32 k-points) and 13 s (49 k-points) on 4 vCPUs (Intel Xeon).", "HSE06 single point (12 atoms, 32 k-points, spin-polarised): 20 s on 16 vCPUs (AMD EPYC).", "HSE06 single point (48 atoms, 6 k-points, spin-polarised, cell with vacuum): 82 min on 16 vCPUs (Intel Xeon).", "Together these used 59 vCPU-hours.", "These runs were for 3 cuts of its faces together."]}}